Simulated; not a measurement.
{"formula": "GaV2O6", "space_group": "Cm", "property": "surface energy and band edges", "of": {"face": "(0 1 0)", "termination": "GaV2O6, with GaV2O6 at 1.66 Å beneath it as cut"}, "method": {"name": "r²SCAN+U (U = 1 eV on V) on a slab", "program": "dft", "known_error": "Magnets with a gap are untested, and on ten faces of other crystals ionisation energies were on average 0.8 eV too low in r²SCAN and 0.4 eV off in HSE06, and up to 1.7 and 1.1 too low. No slab in those tests had a U."}, "notes": ["The slab was started in the crystal's magnetic order, and no other was tried at the face.", "The moments are sizes, for each element's outermost atoms, however deep those lie. Each is within a sphere whose radius is about 0.4 of its atom's shortest bond, so a change in that bond at the face changes the value by that alone.", "The cut breaks 5.9 Ga–O (1.95 to 2.27 Å) and 5.9 V–O (1.83 to 1.86 Å) bonds per nm², for the two new faces together.", "The slab is bare and stoichiometric. A learned potential (PET-OMat) chose its cut and starting positions, from which r²SCAN+U relaxed it, with its middle held. A reconstruction may have been missed.", "The remaining notes are on the crystal's structure and ground state.", "r²SCAN+U can choose the wrong magnetic order, or give one to a crystal that really has none.", "A U can give moments to a compound with one d electron that really has none, as it does the metal SrVO₃, and VO₂, whose ions really pair."], "caution": "Some of these results are doubtful; see the notes after them.", "values": {"surface_energy_J_per_m2": null, "ionisation_energy_eV": 5.49, "electron_affinity_eV": 4.89, "gap_at_face_eV": 0.6, "tensile_surface_stress_averaged_over_directions_N_per_m": 1.8, "outer_atoms_move_out_from_slab_middle_A": {"Ga": -0.32, "O": {"least": -0.16, "greatest": 0.47}, "V": 0.1}, "moment_within_spheres_of_topmost_atoms_μB": {"V": 0.69}, "their_moment_within_spheres_in_the_crystal_μB": {"V": {"least": 0.05, "greatest": 0.69}}}, "structure": {"cell": {"a": 9.725, "b": 3.319, "c": 6.968, "beta": 95.01}, "sites": [["Ga", "2a", 0, 0, 0], ["V", "2a", 0.2427, 0, 0.6736], ["V", "2a", 0.7269, 0, 0.294], ["O", "2a", 0.091, 0, 0.765], ["O", "2a", 0.1722, 0, 0.3825], ["O", "2a", 0.3675, 0, 0.8583], ["O", "2a", 0.5891, 0, 0.0893], ["O", "2a", 0.7855, 0, 0.5844], ["O", "2a", 0.8737, 0, 0.1889]], "relaxed_in": "r²SCAN+U (U = 1 eV on V)", "starting_structure": "a calculated one from the Alexandria database", "slab": {"atoms": 99, "thickness_A": 18.3, "surface_cell": {"a": 6.97, "b": 9.73, "gamma": 85.0}}}, "ground_state": {"method": "r²SCAN+U", "program": "dft", "energy_above_hull_meV_per_atom": 79, "magnetic_order": "ferromagnetic", "kind_of_order_is_decided_in_this_method": false}, "notes_on_the_results": {"notes": ["Those differ slightly, which adds to the error of any difference between the runs, and can by itself fail a check.", "Relaxed in a learned potential, the crystal would itself distort in this face's cell. That may have lowered the surface energy by up to 0.13 J/m², so it isn't given as a value. The slab's free planes may have distorted too, so its other values are less sure.", "The surface energy isn't converged with thickness, or else the two slabs' spins or orbitals are in different states: a thinner slab gives 0.72 J/m².", "A calculation of the band edges in HSE06 failed.", "The surface stress isn't converged with thickness: a thinner slab gives 1.3 N/m.", "In the slab's middle, the orbitals that have a U started from the crystal's own filling. Near its faces they went on from a thinner slab's, which had started from that too. The free atoms were slightly shaken. Some or all of the outer V ions ended in another filling than the crystal's. The outer ions' other fillings weren't searched, and one may lie lower.", "The remaining notes are on the crystal's structure and ground state.", "The magnetic order is undecided, since the lowest states are too close to rank with confidence.", "The gap depends on the order: in r²SCAN+U and on the same k-points, another state, with opposed spins and no net moment, has a gap that is 0.08 eV wider."]}, "run_times": {"this_property": ["The learned potential PET-OMat, first guess at the structure, which DFT may not use (9 atoms): 14 s on 4 vCPUs (Intel Xeon).", "The learned potential PET-OMat, screening and relaxations of candidate slabs, 5 runs (at most 96 atoms): from 60 s (1 face) to 7.3 min (14 faces) on 16 vCPUs (AMD EPYC), summing to 16 min.", "r²SCAN+U single point, 18 runs (spin-polarised): from 13 s (9 atoms, 324 k-points) to 7.3 min (81 atoms, 18 k-points, cell with vacuum) on 16 vCPUs (AMD EPYC), summing to 37 min.", "r²SCAN+U relaxation in a fixed cell, 6 runs (spin-polarised): from 39 s (9 atoms, 315 k-points, 10 steps) to 23 min (99 atoms, 12 k-points, cell with vacuum, 13 steps) on 16 vCPUs (AMD EPYC), summing to 33 min.", "r²SCAN+U single point with band energies, 2 runs (spin-polarised, cell with vacuum): 2.2 min (54 atoms, 27 k-points, bands at 29 k-points) and 4.8 min (99 atoms, 15 k-points, bands at 17 k-points) on 16 vCPUs (AMD EPYC).", "r²SCAN+U single point with band energies, 2 runs (9 atoms, bands at 1 k-point, spin-polarised): 10 s (60 k-points) and 18 s (162 k-points) on 4 vCPUs (AMD EPYC).", "HSE06 single point with band energies (9 atoms, 60 k-points, bands at 5 k-points, spin-polarised): 30 s on 16 vCPUs (AMD EPYC).", "HSE06 single point, unfinished (63 atoms, 6 k-points, spin-polarised, cell with vacuum): 5.0 h on 16 vCPUs (AMD EPYC).", "HSE06 single point (36 atoms, 10 k-points, spin-polarised, cell with vacuum): 67 min on 16 vCPUs (AMD EPYC).", "r²SCAN+U single point (81 atoms, 68 k-points, spin-polarised, cell with vacuum): 81 min on 32 vCPUs (Intel Xeon).", "Together these used 166 vCPU-hours.", "These runs were for 4 cuts of its faces together."]}}